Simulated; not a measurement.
{"formula": "Cs2SnBr6", "space_group": "Fm-3m", "property": "infrared spectrum", "method": {"name": "r²SCAN+rVV10, from the harmonic vibrations at Γ and the Born charges, with the response to a field in r²SCAN", "program": "dft", "known_error": "In our tests of r²SCAN on 200 measured infrared and Raman lines of 41 crystals, half of the frequencies were within 1.6% and nine in ten within 7%, soft ones worst, but no intensity was compared with a measurement."}, "notes": ["By symmetry, the optical modes are A1g + Eg + 2T2g, seen in Raman spectra alone; 3T1u, seen in infrared spectra alone; and T1g + T2u, seen in neither.", "Only a few kinds of bond are examined in naming a mode's motion, so it may also stretch others.", "The lines are at their harmonic, transverse frequencies. Stability away from Γ wasn't calculated. Intensities are areas, averaged over directions and for a mole of the formula as it's written. A relative one has the largest as 100, and is null where symmetry forbids the line. Only the main shares of the kinetic energy are given.", "The values leave out spin–orbit coupling.", "The remaining notes are on the crystal's structure and ground state.", "The gap of a halide in r²SCAN+rVV10 is typically 25 to 35% too narrow, by our tests."], "values": {"infrared_active_lines": 3, "strongest_line_cm-1": 211, "its_intensity_km_per_mol": 472, "total_intensity_km_per_mol": 643, "highest_polar_longitudinal_frequency_cm-1": 229, "lines": [{"frequency_cm-1": 39, "symmetry": "T1g", "relative_intensity": null, "raman_active": false, "kinetic_energy": "Br 100%", "motion": "turns SnBr₆ groups"}, {"frequency_cm-1": 49, "symmetry": "T2g", "relative_intensity": null, "raman_active": true, "kinetic_energy": "Cs 95%"}, {"frequency_cm-1": 58, "symmetry": "T1u", "relative_intensity": 18, "raman_active": false, "kinetic_energy": "Cs 67%, Br 22%"}, {"frequency_cm-1": 76, "symmetry": "T2u", "relative_intensity": null, "raman_active": false, "kinetic_energy": "Br 100%", "motion": "bends SnBr₆ groups"}, {"frequency_cm-1": 107, "symmetry": "T2g", "relative_intensity": null, "raman_active": true, "kinetic_energy": "Br 95%", "motion": "bends SnBr₆ groups"}, {"frequency_cm-1": 114, "symmetry": "T1u", "relative_intensity": 18, "raman_active": false, "kinetic_energy": "Br 78%, Sn 20%", "motion": "bends SnBr₆ groups"}, {"frequency_cm-1": 139, "symmetry": "Eg", "relative_intensity": null, "raman_active": true, "kinetic_energy": "Br 100%", "motion": "stretches Sn–Br antisymmetrically"}, {"frequency_cm-1": 183, "symmetry": "A1g", "relative_intensity": null, "raman_active": true, "kinetic_energy": "Br 100%", "motion": "stretches Sn–Br symmetrically"}, {"frequency_cm-1": 211, "symmetry": "T1u", "relative_intensity": 100, "raman_active": false, "kinetic_energy": "Sn 56%, Br 44%", "motion": "stretches Sn–Br antisymmetrically"}]}, "structure": {"cell": {"a": 10.778}, "sites": [["Cs", "8c", 0.25, 0.25, 0.25], ["Sn", "4a", 0, 0, 0], ["Br", "24e", 0.2434, 0, 0]], "relaxed_in": "r²SCAN+rVV10", "starting_structure": "a calculated one from the Materials Project"}, "ground_state": {"method": "r²SCAN+rVV10", "program": "dft", "energy_above_hull_meV_per_atom": 0, "magnetic_order": "none"}, "notes_on_the_results": {"notes": ["The Born charges, as means over directions and each element's atoms, are 1.33 for Cs, 3.50 for Sn and −1.03 for Br. A line's dipole needn't follow from the mean Born charges, since their principal values run from −1.58 to −0.75 for Br. A flat surface's strongest phonon polariton, at which the permittivity is −1, lies at 225 cm⁻¹."]}, "run_times": {"this_property": ["r²SCAN+rVV10 finite-difference Γ-point phonons with their ground state (9 atoms, 4×4×4 k-mesh): 18 s on 16 vCPUs (AMD EPYC).", "r²SCAN DFPT permittivity and Born charges with their ground state (9 atoms, 4×4×4 k-mesh, further k-points of its own for the field's response): 35 s on 4 vCPUs (AMD EPYC).", "Together these used 7.1 vCPU-minutes."]}}